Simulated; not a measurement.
{"formula": "La2Sn3", "space_group": "P-1", "property": "electric field gradients and quadrupole couplings", "method": {"name": "r²SCAN", "program": "dft", "known_error": "In our tests on 74 crystals, 83 quadrupole couplings of various elements lay typically 10% from the measured ones, and within 25% four times in five, though small ones can be far off."}, "notes": ["The gradients are for atoms at rest. Vzz is the tensor's principal value of largest size. A coupling is the size of eQVzz/h, for the isotope's tabulated quadrupole moment Q (Stone, IAEA, INDC(NDS)-0833, 2021). A site's number counts its element's sites in the structure's order.", "Spin–orbit coupling is left out, which can move the gradients at and beside Sn. In our tests it moved some heavy elements' by next to nothing, and Bi's in Bi₂Se₃ by over half."], "caution": "Some of these results are doubtful; see the notes after them.", "values": {"sites": {"La1": {"Vzz_1e21_V_per_m2": -3.97, "asymmetry": 0.2, "Vzz_axis": "towards a neighbouring Sn", "isotope": "139La", "quadrupole_coupling_size_MHz": 19.8, "highest_NQR_line_MHz": 4.23}, "La2": {"Vzz_1e21_V_per_m2": -1.92, "asymmetry": 0.74, "Vzz_axis": "at 50° to its shortest bond (to Sn)", "isotope": "139La", "quadrupole_coupling_size_MHz": 9.57, "highest_NQR_line_MHz": 1.93}, "La3": {"Vzz_1e21_V_per_m2": -0.91, "asymmetry": 0.99, "isotope": "139La", "quadrupole_coupling_size_MHz": 4.51, "highest_NQR_line_MHz": 0.865}, "La4": {"Vzz_1e21_V_per_m2": -1.3, "asymmetry": 0.88, "Vzz_axis": "at 70° to its shortest bond (to Sn)", "isotope": "139La", "quadrupole_coupling_size_MHz": 6.49, "highest_NQR_line_MHz": 1.27}, "Sn1": {"Vzz_1e21_V_per_m2": -20.4, "asymmetry": 0.83}, "Sn2": {"Vzz_1e21_V_per_m2": -10.3, "asymmetry": 0.64}, "Sn3": {"Vzz_1e21_V_per_m2": -10.9, "asymmetry": 0.39}, "Sn4": {"Vzz_1e21_V_per_m2": -10.1, "asymmetry": 0.41}, "Sn5": {"Vzz_1e21_V_per_m2": -20.7, "asymmetry": 0.53}, "Sn6": {"Vzz_1e21_V_per_m2": 21.5, "asymmetry": 0.94}}}, "structure": {"cell": {"a": 6.572, "b": 8.758, "c": 11.383, "alpha": 107.55, "beta": 96.84, "gamma": 99.92}, "sites": [["La", "2i", 0.0417, 0.2463, 0.4476], ["La", "2i", 0.1321, 0.249, 0.8788], ["La", "2i", 0.3265, 0.536, 0.2451], ["La", "2i", 0.4417, 0.0706, 0.1648], ["Sn", "2i", 0.0511, 0.8486, 0.8798], ["Sn", "2i", 0.1822, 0.5439, 0.7241], ["Sn", "2i", 0.2248, 0.9078, 0.3655], ["Sn", "2i", 0.333, 0.0983, 0.6339], ["Sn", "2i", 0.3463, 0.6663, 0.9953], ["Sn", "2i", 0.437, 0.6611, 0.5533]], "relaxed_in": "r²SCAN", "starting_structure": "a calculated one from the Materials Project"}, "ground_state": {"method": "r²SCAN", "program": "dft", "energy_above_hull_meV_per_atom": 0, "magnetic_order": "none"}, "notes_on_the_results": {"notes": ["At Sn1, Sn2, Sn3, Sn4, Sn5 and Sn6, a coarser mesh of k-points may change the gradient by up to a quarter, or by 0.04 × 10²¹ V/m² where it is small.", "Where the asymmetry is near 1, Vzz's sign and axis say little."]}, "run_times": {"this_property": ["r²SCAN single point with electric field gradients, 2 runs (20 atoms): 28 s (160 k-points) and 2.1 min (350 k-points) on 16 vCPUs."]}}